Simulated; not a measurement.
{"series": "The residual resistivity of W2N (fcc metal with ordered N in half of its octahedral holes) with Al on sites of W", "what_changes": "their number", "about": "These values are gathered from the members' own records, and the series may have further members that aren't given here. A pair of members is compared in the methods that have both. The methods disagree on it if two put it in opposite orders, each by more than any stated margin, and it's otherwise too close to tell if one is within that margin. Signs are counted likewise. A percentage is null where the mean size is within the margin. Agreement between methods doesn't show that they're right.", "quantities": [{"quantity": "the residual resistivity, in µΩ·cm", "methods_and_checks": ["The Kubo–Greenwood formula on plane-wave DFT in VASP, with our own extrapolation from an added scattering rate η to none, in three random supercells of about 200 sites, with their atoms at rest after relaxations by a learned potential and then PBEsol. The cells' scatter leaves a value unsure by several per cent or more, in all the methods alike, so close members' order is unsure. We didn't calculate whether a crystal would hold so much disorder. We compared about 680 of our results with about 3 defects for each 100 sites, in PBEsol, with the dilute limit by another method and program, which they needn't match exactly. In hosts with ample carriers, about 530 defects with no spin gave a median of 0.99 times that limit, with four fifths between 0.78 and 1.22 times, and all between 0.3 and 2.5. Another 70 weak scatterers, whose limit is under 5 µΩ·cm, gave 0.8 to 2.3 times, and 34 that were run with spin 0.2 to 1.9. In semimetals and other hosts with few carriers, 46 gave 0.1 to 3.3 times. That leaves out the cases that we call unresolved and ten whose guests lay in another place, and no larger amount was compared. The functionals share these errors, so their spread is no bound on them. This method narrowly passed its lab check on crystals. r²SCAN (or PBEsol, for three with moments) was off by a factor of 1.32 on average, where our limit for passing is 1.35, against the measured residual resistivities of 21 crystals with 2 to 26% of vacancies or solutes. It gave 0.6 to 1.3 times the measured value, but 3.5 times for one nitride whose perfect crystal is unstable. It put in the right order all ten pairs that differ only in amount, and whose measured values differ by over 20%. None had interstitials or exchanged atoms, and none was of NiAl, TiN, Ru, Mo, Rh or Ir."], "members": [{"member": "3.1 for each 100 of all its sites, which is 5% of its W sites", "note": "In our other runs this crystal has imaginary harmonic phonons in PBEsol, though those hadn't converged with their meshes, and the perfect supercell's atoms moved little here. ", "r²SCAN": 59.4, "PBEsol": 57.2, "LDA": 57.3}, {"member": "6.2 for each 100 of all its sites, which is 9% of its W sites", "note": "In our other runs this crystal has imaginary harmonic phonons in PBEsol, though those hadn't converged with their meshes, and the perfect supercell's atoms moved little here. ", "r²SCAN": 96.4, "PBEsol": 93.8, "LDA": 93.6}, {"member": "12.0 for each 100 of all its sites, which is 18% of its W sites", "note": "In our other runs this crystal has imaginary harmonic phonons in PBEsol, though those hadn't converged with their meshes, and the perfect supercell's atoms moved little here. ", "r²SCAN": 138.0, "PBEsol": 134.0, "LDA": 133.0}], "agreement": {"margin": 2.0, "all methods": {"on_each_member's_sign": {"agree": 3, "disagree": 0}, "on_each_pair's_order": {"agree": 3, "disagree": 0}}, "PBEsol against r²SCAN": {"on_each_member's_sign": {"agree": 3, "disagree": 0}, "on_each_pair's_order": {"agree": 3, "disagree": 0}, "mean_difference": -2.93, "mean_absolute_difference_as_percent_of_the_mean_size": 3.0, "mean_absolute_difference_in_changes_between_members_as_percent_of_their_mean_size": 2.3}, "LDA against r²SCAN": {"on_each_member's_sign": {"agree": 3, "disagree": 0}, "on_each_pair's_order": {"agree": 3, "disagree": 0}, "mean_difference": -3.3, "mean_absolute_difference_as_percent_of_the_mean_size": 3.4, "mean_absolute_difference_in_changes_between_members_as_percent_of_their_mean_size": 3.7}}}]}